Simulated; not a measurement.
{"kind": "the pinning of a ferroelectric domain wall by a point defect", "material": "LiNbO₃", "phase": "the lithium niobate structure (R3c, on hexagonal axes), whose non-polar parent is R-3c", "condition": "on its own relaxed lattice", "wall": "180° wall on (11-20), the Y wall", "defect": "a vacancy of O, with a charge of +2", "site": "at (0.25, 0.625, 0.875) of the non-polar parent's rhombohedral cell", "method": "Plane-wave PAW DFT at 0 K, with no applied field and no zero-point energy, in our DFT code, whose builds are named with the runs below. The main method is r²SCAN+rVV10, on whose forces the structures were relaxed. The periodic cell has 220 sites and two walls, and is 28 Å long. Its vectors are held at the clean cell's, midway through a step. The defect repeats every 8.9 Å along the wall, one to 82 Å², and every energy is for that area. A uniform background balances its charge, with no correction. Its images make a charged sheet, whose field can attract a wall that is more polarisable than a domain. One wall was put at 4 places, 2.6 Å apart. At each, the defect began on its own site, wherever the switching had carried that, and its diffusion wasn't searched. Deep in a domain the defect lies 8.0 Å or more from either wall. Each time DFT relaxed it, the learned potential PET-MAD then relaxed 11 shaken copies, and DFT tried the lowest other forms that it found, and those from the wall's other places, if any. A wall's stated distance leaves out any slide or lean of under a fifth of a step. At its lowest place, the host's moves and any empty site count from a clean cell whose wall lies only about there, which can shift them by 0.1 Å or more. A climbing elastic band joins each place to the next. It began on the clean wall's path, and on another too where PET-MAD found a lower one from other orders of the moving rows. Those bands passed a lower form, which was relaxed as a further place, without shaken copies. Its band was split there, and the parts were relaxed again. The values in r²SCAN, PBEsol, LDA and HSE06 are single points on the main method's structures, stretched to each one's own lattice, which tend to agree better than separate relaxations would. A step has separate humps for Li's and Nb's crossings, and the LDA's higher one can differ from the main method's, so no barrier is given in the LDA, and its energies at the bands' tops may lie under its own tops. Our DFT code's energies are on a shifted 2×2×1 k-mesh, at a cutoff of 540 eV (510 in HSE06). Its search for lower electronic states was on for each of those points, which were closed shells, without spin.", "numerical_checks": "For 55 cases in AlN, GaN and ZnO, a cell of 1.5 or 2 times the area, with longer columns, changed 54 bindings by 0.012 eV on average (7% of their mean size, and 0.15 eV at most, though some under 0.04 eV rose by half or more), and one by 0.22 eV, or 46% (GaN's N vacancy with a charge of +3, which took another form in the wider cell). But the barrier through the defect, less the clean wall's, fell in 46 of the 47 that have one, on average by about 100% of its mean size, and in nine enough to change its sign. For three defects in PbTiO₃, at 2.25 times the area, those two changes were 27% and 87%. For six at HfO₂'s Pbca wall, at twice the area, they were 7% and 104%, and for a charged vacancy the second changed sign. At another of HfO₂'s (010) walls three bindings fell by 8 to 38%, most for a charged vacancy that had held the wall partway through a step. So barriers, and such bindings, hold only for the cell that is named. Other walls of fluorites, and the niobates, hadn't been compared so. In 16 cases VASP's bindings on the same structures differed by 4% on average. Three times as many shaken copies changed none of 15 defects in AlN, HfO₂ and PbTiO₃ by over 1 meV, but shakes can miss a lower form altogether. Only fluorites can have had such starts, and the method says if they did. ", "series": ["The 180° wall on (11-20), the Y wall, in LiNbO₃, on its own relaxed lattice, with a defect at (0.25, 0.625, 0.875) of the non-polar parent's rhombohedral cell, in a supercell of 220 sites, changing the defect"], "lab_check": "No measured barrier or binding energy was found, nor any directly measured wall energy, so those are unchecked. The main method met all three marks on walls' structure, which were set beforehand. Across LiNbO₃'s Y wall Nb's shift changes by 55.5 pm, against an imaged 55 (1% more), and goes from −90% to +90% in 4.8 Å, against 2.6 to 5.2 (arXiv:1807.06525). The Y wall is 11% lower than the X wall, and is the one that real domains favour (as quoted in arXiv:1611.02059).", "frame": "The wall lies in the xy plane, with the domain A above it and B below, and a step moves it upwards, so that B grows. From the non-polar parent, A's cations are shifted against its anions towards +x, and B's towards −x, and at a 90° wall both towards +z as well. A row is a line of atoms along x.", "meanings": "The binding energy is how far the lowest of the wall's places lies below the defect deep in the domain that it prefers. It's about zero or negative for a defect that repels the wall. The highest climb is the largest rise from any place to a later one as the wall passes, where steps beyond those calculated are taken to have the clean barrier.", "binding_energy_eV": {"r²SCAN+rVV10": 0.072, "r²SCAN": 0.07, "PBEsol": 0.062, "LDA": 0.064, "HSE06": 0.072}, "energy_deep_in_B_less_that_deep_in_A_eV": {"r²SCAN+rVV10": -0.02, "r²SCAN": -0.026, "PBEsol": -0.022, "LDA": -0.011, "HSE06": -0.035}, "clean_wall's_barrier_eV": {"r²SCAN+rVV10": 0.212, "r²SCAN": 0.214, "PBEsol": 0.172}, "barrier_of_the_step_through_the_defect_upwards_and_downwards_eV": {"r²SCAN+rVV10": [0.227, 0.179], "r²SCAN": [0.224, 0.184], "PBEsol": [0.206, 0.196], "HSE06": [0.225, 0.197]}, "highest_climb_to_pass_the_defect_upwards_and_downwards_eV": {"r²SCAN+rVV10": [0.284, 0.304], "r²SCAN": [0.283, 0.309], "PBEsol": [0.233, 0.255], "HSE06": [0.291, 0.326]}, "as_the_wall_passes": {"states": ["defect deep in A", "wall 4.8 Å below the defect", "top of band 1", "wall 2.3 Å below the defect", "top of band 2", "wall 0.3 Å above the defect", "top of band 3", "wall 0.3 Å above the defect", "top of band 4", "wall 2.9 Å above the defect", "defect deep in B"], "energies_eV": {"r²SCAN+rVV10": [0.0, 0.003, 0.078, -0.092, 0.135, -0.044, 0.016, -0.018, 0.026, -0.021, -0.02], "r²SCAN": [0.0, -0.007, 0.062, -0.096, 0.129, -0.056, -0.002, -0.029, 0.008, -0.028, -0.026], "PBEsol": [0.0, -0.005, 0.055, -0.083, 0.123, -0.073, -0.02, -0.045, -0.002, -0.024, -0.022], "LDA": [0.0, 0.016, 0.073, -0.075, 0.155, -0.07, 0.001, -0.029, 0.03, -0.007, -0.011], "HSE06": [0.0, -0.021, 0.035, -0.107, 0.118, -0.079, -0.034, -0.051, -0.022, -0.044, -0.035]}}, "in_r²SCAN+rVV10": {"clean_wall_energy_mJ_per_m2": 174, "single_domain": {"lattice_Å": {"a": 5.117, "c": 13.838}, "change_of_polarisation_as_the_wall_passes_by_Berry_phases_µC_per_cm2": 165.4}, "deep_in_A": {"a vacancy of O": {"distances_of_the_nearest_counter_ions_from_the_empty_site_Å": [2.32, 2.33, 2.36, 2.41, 3.25, 3.41]}, "furthest_move_of_a_host_atom": "Nb, by 0.48 Å"}, "deep_in_B": {"a vacancy of O": {"distances_of_the_nearest_counter_ions_from_the_empty_site_Å": [2.28, 2.33, 2.39, 2.4, 3.24, 3.41]}, "furthest_move_of_a_host_atom": "Nb, by 0.53 Å"}, "at_the_lowest_of_the_wall's_places": {"a vacancy of O": {"distances_of_the_nearest_counter_ions_from_the_empty_site_Å": [2.28, 2.37, 2.38, 2.41, 3.2, 3.34]}, "furthest_move_of_a_host_atom": "Nb, by 0.49 Å"}}, "from_the_last_filled_level_to_the_first_empty_one_on_the_k-mesh_deep_in_A_deep_in_B_and_at_the_lowest_place_eV": {"r²SCAN+rVV10": [3.57, 3.61, 3.59], "HSE06": [4.56, 4.61, 4.56], "with_the_walls_and_no_defect": {"r²SCAN+rVV10": 3.61, "HSE06": 4.6}}, "structure_in_r²SCAN+rVV10": {"about": "The atoms within 3.9 Å of the defect at the lowest of the wall's places, in Å from it.", "atoms": ["Li 0.886 1.845 -1.007", "Nb -1.234 0.266 2.001", "Li -1.677 -1.396 -0.960", "Nb 1.520 -1.513 -1.093", "O 0.105 -1.111 -2.391", "O 0.005 -2.651 -0.262", "O -2.241 -1.238 0.954", "O 2.283 0.169 -1.533", "O -2.282 1.393 0.731", "O 2.246 -1.483 0.687", "O -0.043 -1.099 2.551", "O -2.123 0.304 -1.821", "O -0.060 1.701 2.265", "O 2.257 1.795 0.601", "Li 0.672 -2.680 1.621", "O 0.218 1.632 -2.839", "O -0.011 3.287 0.037", "Li 2.927 0.176 1.606", "Nb -1.121 0.150 -3.512", "Nb -3.230 1.652 -1.000", "Nb 1.369 3.160 1.596", "Li -1.635 3.153 1.579"]}, "run_times": ["r²SCAN+rVV10 relaxation of the unit cell in our DFT code, with starts or steps proposed by the learned potential PET-MAD, and its Berry phases (10 atoms): 77 s on 8 vCPUs (AMD EPYC).", "r²SCAN+rVV10 relaxations and elastic bands of a clean wall in our DFT code, with starts or steps proposed by the learned potential PET-MAD (110 atoms): 1,343 s on 8 vCPUs (AMD EPYC).", "r²SCAN+rVV10 single points in our DFT code, with a search for lower electronic states, 3 runs (110 to 220 atoms): 279 to 1,433 s each on 16 vCPUs (AMD EPYC).", "r²SCAN+rVV10 relaxations and elastic bands of the clean wall in the defect's cell, in our DFT code, with starts or steps proposed by the learned potential PET-MAD (220 atoms): 1,283 s on 32 vCPUs (AMD EPYC).", "r²SCAN+rVV10 relaxations of the defect with the wall at one place, in our DFT code, with starts or steps proposed by the learned potential PET-MAD, 7 runs (219 atoms): 104 to 559 s each on 16 vCPUs (AMD EPYC, Intel Xeon).", "r²SCAN+rVV10 relaxations in our DFT code, where the defect's forms at the wall's places differed, from each other's, 2 runs: 7 to 15 s each on 16 vCPUs (AMD EPYC, Intel Xeon).", "r²SCAN+rVV10 elastic bands of one step of the wall, in our DFT code, with starts or steps proposed by the learned potential PET-MAD, 3 runs (219 atoms): 2,566 to 5,232 s each on 16 vCPUs (Intel Xeon).", "r²SCAN+rVV10 elastic band in our DFT code, repeated with more images, with starts or steps proposed by the learned potential PET-MAD, 2 runs (219 atoms): 835 to 2,818 s each on 16 vCPUs (AMD EPYC, Intel Xeon).", "r²SCAN relaxation of the unit cell in our DFT code, with starts or steps proposed by the learned potential PET-MAD, and its Berry phases (10 atoms): 94 s on 8 vCPUs (AMD EPYC).", "r²SCAN single points in our DFT code, with a search for lower electronic states, 2 runs (219 to 220 atoms): 487 to 2,428 s each on 16 vCPUs (AMD EPYC, Intel Xeon).", "PBEsol relaxation of the unit cell in our DFT code, with starts or steps proposed by the learned potential PET-MAD, and its Berry phases (10 atoms): 50 s on 8 vCPUs (AMD EPYC).", "PBEsol single points in our DFT code, with a search for lower electronic states, 2 runs (219 to 220 atoms): 149 to 502 s each on 16 vCPUs (AMD EPYC, Intel Xeon).", "LDA relaxation of the unit cell in our DFT code, with starts or steps proposed by the learned potential PET-MAD, and its Berry phases (10 atoms): 43 s on 8 vCPUs (AMD EPYC).", "LDA single points in our DFT code, with a search for lower electronic states, 2 runs (219 to 220 atoms): 140 to 610 s each on 16 vCPUs (AMD EPYC, Intel Xeon).", "HSE06 relaxation of the unit cell in our DFT code, with starts or steps proposed by the learned potential PET-MAD (10 atoms): 138 s on 8 vCPUs (AMD EPYC).", "HSE06 single points in our DFT code, with a search for lower electronic states (220 atoms): 99 s on one H200.", "HSE06 single points in our DFT code, with a search for lower electronic states (219 atoms): 187 s on one H100."]}